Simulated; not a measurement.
{"material": "amorphous Sb₄₉Te₅₁", "nominal_atomic_percent": {"Sb": 49.0, "Te": 51.0}, "how_its_cells_were_made": "A learned potential (a NEP) cooled 6 melts of about 100 atoms (starting temperature 1200 K) at 0.7 to 6.3 K/ps, under 0.3 GPa, and another, PET-MAD, annealed them. VASP, in r²SCAN+rVV10 without spin, then relaxed each glass's atoms and volume at 0 K. The melts were cooled under a load, which was chosen to bring six trial glasses near their measured densities. So fast a quench leaves more disorder than a real glass has, and the composition may really crystallise or unmix.", "cell": "Number 3 of 6. One cell's values scatter about the glass's.", "atoms_in_the_cell": {"Sb": 48, "Te": 50}, "structure": {"method": "A learned potential's quench, last relaxed in r²SCAN+rVV10 by our DFT code.", "cubic_cell_side_angstrom": 15.086, "positions_angstrom": {"Sb": [[8.47, 4.69, 11.47], [10.21, 7.98, 9.19], [8.1, 12.28, 8.74], [3.94, 1.67, 6.48], [0.24, 1.19, 3.68], [5.24, 6.06, 6.75], [3.22, 6.14, 12.04], [12.59, 13.95, 6.23], [9.46, 5.95, 3.5], [12.41, 10.0, 7.56], [6.21, 14.61, 0.21], [14.07, 13.14, 13.49], [4.88, 13.69, 2.77], [1.24, 11.64, 8.7], [5.35, 7.77, 15.08], [0.97, 2.44, 10.77], [11.44, 11.99, 11.59], [7.36, 2.25, 3.98], [14.64, 5.0, 2.06], [11.89, 5.52, 6.79], [7.14, 11.35, 0.59], [12.14, 3.13, 12.09], [9.02, 8.51, 6.51], [2.7, 5.85, 8.11], [0.52, 14.05, 5.55], [6.06, 12.38, 10.84], [13.45, 1.54, 8.31], [1.25, 9.22, 10.38], [8.95, 9.87, 2.41], [0.95, 4.18, 13.13], [2.17, 1.71, 14.89], [11.3, 8.45, 14.29], [4.79, 14.69, 9.62], [13.66, 9.17, 2.47], [14.75, 10.36, 13.83], [14.61, 13.15, 1.26], [2.82, 7.29, 3.21], [10.92, 2.1, 4.33], [0.95, 10.2, 6.17], [7.78, 14.25, 12.37], [5.61, 10.66, 4.79], [12.46, 11.27, 4.97], [3.1, 0.15, 12.6], [8.26, 1.44, 8.86], [1.85, 14.71, 1.78], [9.16, 3.26, 0.21], [4.06, 4.97, 4.33], [2.32, 10.6, 12.7]], "Te": [[3.29, 8.69, 5.9], [5.0, 2.06, 15.02], [13.98, 2.97, 14.6], [10.41, 3.51, 9.66], [6.14, 3.4, 7.05], [14.39, 4.13, 9.29], [4.18, 13.08, 14.0], [7.35, 12.91, 3.95], [9.59, 12.47, 13.81], [6.75, 9.85, 7.63], [14.62, 8.21, 7.63], [9.3, 4.63, 6.15], [5.77, 5.58, 13.31], [13.27, 3.36, 5.45], [2.22, 4.9, 1.35], [6.96, 4.6, 2.56], [10.45, 5.52, 13.28], [9.76, 11.18, 5.76], [9.77, 14.51, 10.29], [6.47, 14.59, 7.31], [9.31, 10.27, 10.62], [13.4, 0.68, 11.08], [10.0, 0.04, 6.31], [1.1, 13.43, 11.63], [0.19, 6.96, 4.16], [13.07, 9.59, 11.6], [9.09, 7.56, 0.79], [0.92, 10.75, 1.88], [8.72, 0.85, 1.89], [3.97, 12.08, 8.17], [13.86, 7.31, 0.24], [11.86, 7.46, 4.73], [11.22, 4.22, 1.97], [14.98, 6.35, 11.68], [3.85, 8.06, 9.94], [0.97, 0.41, 7.96], [4.61, 10.74, 1.88], [7.71, 6.89, 9.89], [3.54, 3.84, 9.93], [12.7, 0.18, 3.04], [10.56, 1.38, 13.7], [13.01, 12.54, 8.76], [11.86, 10.81, 0.82], [4.59, 1.48, 3.66], [2.6, 8.08, 14.24], [1.99, 3.75, 5.89], [6.62, 9.66, 13.48], [6.45, 1.7, 11.05], [6.97, 8.35, 3.82], [3.26, 13.01, 5.39]]}}, "density": {"method": "The volume that VASP's r²SCAN+rVV10 gave after the learned potential's quench.", "known_error": "It was about 4% under the measured density in 32 chalcogenide glasses and films.", "g_per_cm3": 5.91}, "thermal_conductivity": {"method": "Calculated by the harmonic theory of Allen and Feldman, in r²SCAN+rVV10 without spin, by our plane-wave PAW DFT code. That relaxed the cell's atoms again at its volume, to 0.003 eV/Å, and found its force constants by perturbation theory, at 300 eV and Γ. They were interpolated to 4×4×4 wavevectors. The long-ranged forces of the Born charges are left out in this cell, and the levels there are smeared by 0.05 eV. A mode's diffusivity sums its couplings to the others by the heat flux, and we gave that sum's delta function a Gaussian's standard deviation of 0.28 meV, which is four spacings of the lower half of the modes. The modes have Bose–Einstein statistics, and the structure is frozen at every temperature. Anharmonicity, the long free paths of sound waves, any electrons' heat and a film's interfaces are left out.", "known_error": "It usually reads low, and it failed its check on changes. For about 35 chalcogenide glasses and films at room temperature, it gave a median of about 0.75 of the measured value, and 0.6 to 1.15 for eight in ten. Most bulk selenides read about 0.7, as did Ge₂Sb₂Te₅, the best-measured film, while one laboratory's films and two Te-rich glasses mostly read high. It followed the changes among bulk Ge–Ga–Se glasses, but among like tellurides it did worse than assuming none. Other temperatures are unchecked, and many such glasses soften or crystallise below 600 K.", "at_300_k_w_per_m_k": 0.154, "along_x_y_and_z_at_300_k_w_per_m_k": [0.15, 0.147, 0.166], "by_temperature_w_per_m_k": {"100 K": 0.144, "150 K": 0.15, "200 K": 0.153, "250 K": 0.154, "300 K": 0.154, "400 K": 0.155, "500 K": 0.155, "600 K": 0.156}, "notes_on_the_results": {"cautions": ["Its response to a field was very uneven, or off by over 10% by the program's estimate, so it was run again without the field."]}}, "notes_on_the_results": {"remarks": ["4 of the 6 melts showed Bragg peaks at first, and ended amorphous only when cooled again, faster."]}, "run_times": ["r²SCAN+rVV10 relaxation, perturbation theory with a field and Allen–Feldman sums in our DFT code (98 atoms): 3,155 s on 16 vCPUs (AMD EPYC).", "r²SCAN+rVV10 relaxation, perturbation theory and Allen–Feldman sums in our DFT code (98 atoms): 2,648 s on 16 vCPUs (AMD EPYC)."]}